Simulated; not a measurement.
{"formula": "CaYPt", "space_group": "Pnma", "property": "plasma frequency and Fermi velocity", "method": {"name": "r²SCAN", "program": "The DFT code and BoltzTraP2 26.3.1", "known_error": "In our tests on 28 metals, its plasma frequencies missed the measured ones by 13% in the median and were mostly too high, most of all in the magnets Fe and FeSn, at 1.7 and 2.6 times the measured."}, "notes": ["BoltzTraP2 interpolated the bands from 2016 irreducible k-points. The sums over the Fermi surface are at 300 K, without spin–orbit coupling. The plasma frequency is Drude's, unscreened. All electrons are taken to have one mean free path λ, which isn't calculated. Correlations that make electrons heavier are left out."], "structure": {"cell": {"a": 7.736, "b": 4.564, "c": 8.857}, "sites": [["Ca", "4c", 0.0215, 0.25, 0.1678], ["Y", "4c", 0.1479, 0.25, 0.5736], ["Pt", "4c", 0.2751, 0.25, 0.8913]], "relaxed_in": "r²SCAN", "starting_structure": "a calculated one from the Open Quantum Materials Database"}, "values": {"plasma_frequency_eV": 1.99, "rms_fermi_velocity_1e5_m_per_s": 2.19, "resistivity_times_mean_free_path_1e-16_ohm_m2": 30.0, "lowest_plasma_frequency_eV": 1.83, "highest_plasma_frequency_eV": 2.23, "resistivity_times_mean_free_path_along_best_axis_1e-16_ohm_m2": 25.8, "resistivity_times_mean_free_path_along_worst_axis_1e-16_ohm_m2": 33.8}, "ground_state": {"method": "r²SCAN", "program": "dft", "energy_above_hull_meV_per_atom": 10, "magnetic_order": "none"}, "notes_on_the_results": {"notes": ["The plasma frequency is 2.23 eV along b, 1.89 along c and 1.83 along a, with a root mean square of 1.99. On their own k-mesh, these sums have 0.82 states per eV and atom at the Fermi level.", "The resistivity times λ is 25.8 × 10⁻¹⁶ Ω m² along b, 31.6 along a and 33.8 along c, with a harmonic mean of 30.0."]}, "run_times": {"this_property": ["r²SCAN single point with band energies, 10 runs (12 atoms, 144 k-points): from 14 s (bands at 54 k-points) to 41 s (bands at 1,008 k-points) on 16 vCPUs (AMD EPYC), summing to 4.2 min.", "BoltzTraP2, band interpolation and Boltzmann transport, 5 runs (12 atoms, 7 bands): from 2 s (54 irreducible k-points) to 20 s (2,016 irreducible k-points) on 4 vCPUs (Intel Xeon), summing to 31 s.", "Together these used 69 vCPU-minutes."]}}